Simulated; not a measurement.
{"title": "A matched pair for the selective deposition of Mo: MoF₆, with no inhibitor, on NH-covered TaN and on Si₃N₄", "precursor": "MoF₆ [molybdenum hexafluoride]", "co-reactant": "H₂ [hydrogen]", "series": ["Selective deposition: MoF₆ [molybdenum hexafluoride], with no inhibitor, on two surfaces. The first is each member in turn, and the second is amorphous Si₃N₄ with 4.3 NH₂ and 4.3 NH per nm²"], "method": "Plane-wave PAW DFT, on periodic slabs. Learned potentials quenched any glass and proposed the poses and paths, and r²SCAN+rVV10 refined the lowest, so it gives the structures, bond lengths and charges. The other functionals' energies are single points on those structures, with hybrids only where the slab has a gap. A lower pose or path may exist, and only a few sorts of first reaction were searched.", "known_errors": "Such calculations failed our test of whether they predict a measured selectivity. A kinetic rule, which we fixed beforehand, turned their energies into a call of growth on one surface, on the other, or with no selectivity. It was right for 22 of 50 published cases (44%), where always saying “no selectivity” is right for 25. Of the 25 selective cases it got 6 and had 3 backwards, and it called 9 of the other 25 selective. Where all the functionals agreed it was right for 19 of 38. On 24 further cases it got 11, as does that same guess. This tests the slabs, the energies and that rule together, and says nothing of any one energy's accuracy. The simpler comparisons of rates that are given here weren't tested themselves, and neither they nor the methods' agreement should be read as a forecast of whether or where a film grows. Each surface is one small, ideal patch, which is taken to stay as it is. A rate is that of the most reactive site that was found, however scarce, so a face with few such sites can seem as reactive as one with many. Steps, grain boundaries, dirt, later reactions, the precursor's decomposition in the gas and the growth of nuclei are left out, so a ratio of first steps' rates isn't a film's selectivity. This method's transition states missed our check against measurements: r²SCAN+rVV10 put 18 of 19, mostly of small molecules on silicon and metals, lower against the gas than experiments do, and was off by 0.38 eV on average (76% of their mean size, or 3.7 decades in a rate at 250 °C), and rev-vdW-DF2 by 0.30 eV (59%). A second check judged r²SCAN+rVV10's mean errors by pass marks that we fixed beforehand. Its measurements are mostly of small molecules, and its desorptions mostly of weakly bound ones, near 200 K. The 55 free-energy barriers to desorption from metals were 22% off, mostly too high, which passes, but is no better than guessing one value for all (rev-vdW-DF2 was 30% off, mostly too low, and misses). Without Au and Ag r²SCAN+rVV10's error is 32%, which would miss. The 31 on bare oxides and graphite were 18% off, which passes (rev-vdW-DF2 was 29% off, and misses). The 20 prefactors of desorption were 1.5 decades off, mostly too high, which only just passes, but is no better than guessing one value for all. The 16 free-energy barriers to a first reaction on metals were 26% off, mostly too low, which misses (rev-vdW-DF2 was 26% off, mostly too low, and misses). The 14 free-energy barriers to a layer's decomposition on metals were 51% off, mostly too high, which misses, and is no better than guessing one value for all (rev-vdW-DF2 was 50% off, and misses). The worst was four times too high, in a perfect layer that left its fragments no free site, and 3 more layers gave no value. The 10 chances that a precursor reacts at a collision were 4.2 decades off, too high in 8, which misses, and is no better than guessing one value for all (rev-vdW-DF2 was 4.0 decades off, too high in 8, and misses). About half of those references are our estimates from the dose that saturates a face, whereas the calculation is for its best site. The 12 chances that H₂ or CH₄ reacts at a collision with a metal were 1.6 decades off, too high in 12, which passes (rev-vdW-DF2 was 1.0 decades off, too high in 10, and passes). The 43 full layers' densities were 27% off, which misses. On metals the outcome was right for 42 of 43 molecules that react on heating, and 18 of 27 that leave whole, which misses. Another 5 of its slowest cases hadn't ended. No rate was checked for a precursor of Mo, Ru or Hf, on a native oxide, or for any precursor on a layer. The Si₃N₄ slab isn't in its lowest form. The values here count from the slab as it was prepared, unless they say otherwise.", "definitions": "Energies are electronic ones, in eV, with no zero-point term. A binding energy, a top and a reaction energy count from the surface and the molecule apart, and are negative where they lie lower. A reaction's top is its highest saddle, or what stands in for one, and its products may lie higher still. Its barrier is that top above the whole molecule's bound state, as it's given. No barrier was searched between that state and the gas or a path's start, so the desorption barrier is taken as the binding's size. A reaction's values are those of the site where its path was followed, and its product may lie lower at another. A table of the fastest reaction's rates takes each method's own fastest at each temperature. A star marks what is bound to the surface, and ·H a molecule or ligand that has taken up a hydrogen.", "rates": {"about": "Rates are by transition-state theory, from each named method's energies on r²SCAN+rVV10's structures, with a value for each temperature. The spread is the range of the methods' logarithms. rev-vdW-DF2 and optB88-vdW are close kin, so their agreement shows little. Gases are ideal, with their translation, rigid rotation, symmetry number and spin. Calculated vibrations are r²SCAN+rVV10's harmonic ones, of the whole molecule and of the surface's light atoms that it engages. A small imaginary one counts as real, and any under 50 cm⁻¹ is raised to that. Estimated vibrations come from a rule of ours, which turns a gas's rigid motions into soft vibrations and is fitted to calculated ones, so their prefactors are only typical ones. On 919 calculated states, most of them outside that fit, it misses the free energy's thermal part by 12% on average (about 13-fold in a rate at 280 °C), and by far more with bulky ligands, so it's shifted to match a like calculated state where there is one. Every site is taken to cover 0.2 nm², to match the calculated one, to ignore its neighbours and to trap each molecule that strikes it while it's empty. Desorption follows from that by detailed balance. “At once” marks a constant over kT/h, about 10¹³ s⁻¹, where this theory fails and no spread is given. A reaction's rate is how fast an unreacted site is converted for good, if that were its only reaction. A product can fall back until its by-product leaves, or until a further step uses it up, which is assumed to take a second. Only the time that a site spends unreacted is counted, so a rate can exceed that step's. The rate includes the wait for a molecule, so it can't exceed the collisions, and methods that all reach that limit may still differ on the barrier. Tunnelling, other conformers and a weakly bound molecule's free gliding are left out, so the spread isn't the whole error. These are single steps on an ideal face, and not rates of growth.", "celsius": [250, 400, 550], "pressures_Pa": {"precursor": 10, "co-reactant": 100}}, "surfaces": {"NH-covered TaN": {"is": "θ-TaN(0001), with a full layer of NH in the places of the next N", "note": "θ-TaN has the structure of WC, and isn't the usual hexagonal phase, ε. Barrier films are mostly cubic or amorphous. The full, ordered layer is an idealised ending.", "work_function_eV": {"r²SCAN+rVV10": 2.92}}, "Si₃N₄": {"is": "amorphous Si₃N₄ with 4.3 NH₂ and 4.3 NH per nm²", "note": "This is one patch of 1.2 nm² of one glass, whose sites differ from each other and from other patches'. Its top has tetrahedra that share an edge, which may be unusually reactive.", "slab's_band_edges_from_the_vacuum_eV": {"r²SCAN+rVV10": {"highest_filled": -4.53, "lowest_empty": -0.76}, "HSE06-D3(BJ)": {"highest_filled": -5.15, "lowest_empty": -0.75}}}}, "precursor_on_the_clean_surfaces": {"NH-covered TaN": {"cell": "0.89 nm², 108 atoms before the gas, 3×3 k-points and 570 eV", "doubts": ["Some of these results are doubtful; see the notes after them."], "whole_molecule": {"held_by": "3 bonds between its F and the face's Ta and 2 hydrogen bonds between its F and the face's H", "shortest_distances_Å": {"its F to the face's Ta": 2.14, "its F to the face's H": 2.02}, "its_most_stretched_bond": "Mo–F, by 16%", "bader_charge_of_the_bound_molecule_e": -1.66, "binding_energy_eV": {"r²SCAN+rVV10": -1.89, "rev-vdW-DF2": -0.98, "optB88-vdW": -1.46, "spread": "0.91 eV (48%)"}, "vibrations": "calculated", "desorption": {"log10_prefactor_per_second_at_400_C": 16.3, "log10_rate_constant_per_second": {"r²SCAN+rVV10": [-0.6, 3.2, 5.6], "rev-vdW-DF2": [8.2, 10.0, 11.1], "optB88-vdW": [3.5, 6.4, 8.2], "spread": [8.8, 6.8, 5.5]}}}, "fastest_reaction_by_r²SCAN+rVV10_at_400_C": {"equation": "N–H* + MoF₆ → N–MoF₅* + HF", "sort": "exchange of its F with the face's N–H", "lengths_at_its_top_Å": {"N–H, parting": 1.3, "H–F, forming": 1.2, "Mo–N, forming": 2.07}, "barrier_eV": {"r²SCAN+rVV10": 1.6, "rev-vdW-DF2": 1.16, "optB88-vdW": 1.53, "spread": "0.44 eV (28%)"}, "reaction_energy_with_the_by_product_in_the_gas_eV": {"r²SCAN+rVV10": -1.12, "rev-vdW-DF2": -0.84, "optB88-vdW": -0.95, "spread": "0.28 eV (25%)"}, "desorption_barrier_of_the_by_product_eV": {"r²SCAN+rVV10": 0.24, "rev-vdW-DF2": 0.1, "optB88-vdW": 0.13, "spread": "0.14 eV (58%)"}, "vibrations": "calculated", "log10_prefactor_per_second_at_400_C": 11.5}, "notes_on_the_results": {"doubts": ["The face has rearranged under the bound molecule, in that 3 of its Ta–N bonds parted. The binding includes that, and no barrier to it was searched for."]}}, "Si₃N₄": {"cell": "1.16 nm², 105 atoms before the gas, 1×1 k-points and 570 eV", "whole_molecule": {"held_by": "1 bond between its Mo and the face's N and 4 hydrogen bonds between its F and the face's H", "shortest_distances_Å": {"its Mo to the face's N": 2.32, "its F to the face's H": 2.12}, "bader_charge_of_the_bound_molecule_e": -0.38, "binding_energy_eV": {"r²SCAN+rVV10": -1.23, "rev-vdW-DF2": -0.95, "optB88-vdW": -1.14, "HSE06-D3(BJ)": -1.15, "spread": "0.28 eV (23%)"}, "vibrations": "calculated", "desorption": {"log10_prefactor_per_second_at_400_C": 17.3, "log10_rate_constant_per_second": {"r²SCAN+rVV10": [7.0, 9.3, 10.8], "rev-vdW-DF2": [9.7, 11.4, 12.5], "optB88-vdW": [7.9, 10.0, 11.3], "HSE06-D3(BJ)": [7.8, 9.9, 11.3], "spread": [2.7, 2.1, 1.7]}}}, "fastest_reaction_by_r²SCAN+rVV10_at_400_C": {"equation": "N–H* + MoF₆ → N–MoF₅* + HF", "doubts": ["Some of these results are doubtful; see the notes after them."], "sort": "exchange of its F with the face's N–H", "lengths_at_its_top_Å": {"N–H, parting": 1.43, "Mo–F, parting": 1.9, "Mo–N, forming": 2.2}, "barrier_eV": {"r²SCAN+rVV10": 0.59, "rev-vdW-DF2": 0.58, "optB88-vdW": 0.62, "HSE06-D3(BJ)": 0.6, "spread": "0.04 eV (7%)"}, "reaction_energy_with_the_by_product_in_the_gas_eV": {"r²SCAN+rVV10": -0.37, "rev-vdW-DF2": -0.33, "optB88-vdW": -0.47, "HSE06-D3(BJ)": -0.64, "spread": "0.31 eV (84%)"}, "desorption_barrier_of_the_by_product_eV": {"r²SCAN+rVV10": 0.44, "rev-vdW-DF2": 0.39, "optB88-vdW": 0.44, "HSE06-D3(BJ)": 0.35, "spread": "0.09 eV (20%)"}, "vibrations": "calculated", "log10_prefactor_per_second_at_400_C": 12.1, "notes_on_the_results": {"doubts": ["Another proposed path, which might be lower, came to nothing in DFT."]}}, "other_reactions": [{"equation": "MoF₆ → MoF₅* + F*, opening one of the face's Si–N bonds", "r²SCAN+rVV10": {"reaction_energy_eV": -1.85}, "notes_on_the_results": {"doubts": ["At 400 °C its product mostly falls back."]}}]}}, "co_reactant_on_the_clean_surface": {"NH-covered TaN": {"cell": "0.89 nm², 108 atoms before the gas, 3×3 k-points and 510 eV", "whole_molecule": {"held_by": "no bond or hydrogen bond, going by distances", "shortest_distances_Å": {"its H to the face's H": 2.27}, "bader_charge_of_the_bound_molecule_e": 0.0, "binding_energy_eV": {"r²SCAN+rVV10": -0.06, "rev-vdW-DF2": -0.05, "optB88-vdW": -0.07, "spread": "0.02 eV"}, "vibrations": "calculated", "desorption": {"log10_prefactor_per_second_at_400_C": 12.5, "log10_rate_constant_per_second": {"r²SCAN+rVV10": ["at once", 12.9, 12.9], "rev-vdW-DF2": ["at once", 13.0, 12.9], "optB88-vdW": [12.9, 12.8, 12.8], "spread": [null, 0.2, 0.1]}}}, "reactions": "None was found, of the sorts that are searched."}}, "co_reactant_on_what_the_precursor_leaves_at_250_C": {"Si₃N₄": {"the_fragment": "It's the product of N–H* + MoF₆ → N–MoF₅* + HF. The fragment is taken as given. By r²SCAN+rVV10 at 250 °C and 10 Pa it forms at 10^4.0 s⁻¹ for each site. That first reaction has doubts of its own. An atom that is called the face's may be the fragment's.", "cell": "1.16 nm², 110 atoms before the gas, 1×1 k-points and 570 eV", "whole_molecule": {"held_by": "no bond or hydrogen bond, going by distances", "shortest_distances_Å": {"its H to the face's Si": 3.14}, "bader_charge_of_the_bound_molecule_e": 0.0, "binding_energy_eV": {"r²SCAN+rVV10": -0.08, "rev-vdW-DF2": -0.09, "optB88-vdW": -0.11, "HSE06-D3(BJ)": -0.1, "spread": "0.03 eV"}, "vibrations": "calculated", "desorption": {"log10_prefactor_per_second_at_400_C": 12.4, "log10_rate_constant_per_second": {"r²SCAN+rVV10": [12.7, 12.6, 12.6], "rev-vdW-DF2": [12.6, 12.6, 12.5], "optB88-vdW": [12.4, 12.4, 12.4], "HSE06-D3(BJ)": [12.5, 12.5, 12.4], "spread": [0.3, 0.2, 0.2]}}}, "fastest_reaction_by_r²SCAN+rVV10_at_400_C": {"equation": "MoF₅* + H₂ → MoHF₄* + HF", "doubts": ["Some of these results are doubtful; see the notes after them."], "sort": "transfer of its hydrogen to the fragment's F", "lengths_at_its_top_Å": {"H–H, parting": 2.05, "Mo–F, parting": 3.18, "Mo–H, forming": 1.65}, "barrier_eV": {"r²SCAN+rVV10": 0.89, "rev-vdW-DF2": 0.95, "optB88-vdW": 1.01, "HSE06-D3(BJ)": 0.98, "spread": "0.12 eV (13%)"}, "top_eV": {"r²SCAN+rVV10": 0.81, "rev-vdW-DF2": 0.86, "optB88-vdW": 0.9, "HSE06-D3(BJ)": 0.88, "spread": "0.09 eV (11%)"}, "reaction_energy_with_the_by_product_in_the_gas_eV": {"r²SCAN+rVV10": 1.25, "rev-vdW-DF2": 1.23, "optB88-vdW": 1.31, "HSE06-D3(BJ)": 0.86, "spread": "0.45 eV (36%)"}, "the_same_with_the_product_settled_to_a_lower_form_which_the_rates_do_not_use_eV": {"r²SCAN+rVV10": 1.02, "rev-vdW-DF2": 0.99, "optB88-vdW": 1.09, "HSE06-D3(BJ)": 0.54, "spread": "0.55 eV (54%)"}, "desorption_barrier_of_the_by_product_eV": {"r²SCAN+rVV10": 0.64, "rev-vdW-DF2": 0.59, "optB88-vdW": 0.63, "HSE06-D3(BJ)": 0.6, "spread": "0.05 eV (8%)"}, "vibrations": "calculated", "log10_prefactor_per_second_at_400_C": 9.0, "notes_on_the_results": {"doubts": ["Its saddle is very loose, or another motion's."]}}, "log10_rate_of_the_fastest_reaction_per_site_per_second": {"r²SCAN+rVV10": [-6.8, -4.6, -3.3], "rev-vdW-DF2": [-7.2, -5.0, -3.6], "optB88-vdW": [-7.6, -5.2, -3.8], "HSE06-D3(BJ)": [-7.3, -5.1, -3.7], "spread": [0.8, 0.6, 0.5]}}}, "comparison": {"about": "These are calculated steps on ideal slabs, and no forecast of whether or where a film grows, even where the methods agree. A rule that we built on such steps called 22 of 50 published cases of selective deposition rightly (44%), where always saying “no selectivity” gets 25. What follows comes from the same states as the rates above. The precursor's uptake is how often an empty site gains it for at least a second. Where the bound molecule stays that long, every collision is assumed to count, less any that a calculated saddle before that state turns back. Otherwise it's the collisions times the chance of its likeliest reaction that leaves its central atom there. It has a range where a product can fall back or carry that atom off, or where the whole molecule, if it ignored its neighbours, would fill most sites but leaves within a second, as the further step that uses that state up takes a second or no time. Where r²SCAN+rVV10 has a by-product leave within that second, its calculated exit is the further step, and gives no range.", "log10_of_the_precursor's_uptake_on_NH-covered TaN_over_that_on_Si₃N₄": {"r²SCAN+rVV10": [0.2, "-1.9 to 1.0", -1.5], "rev-vdW-DF2": [-4.7, -3.5, -2.8], "optB88-vdW": ["-5.3 to 0.5", -3.8, "-4.1 to -3.1"], "spread": [5.5, 4.8, 2.6]}, "at_400_C": "By r²SCAN+rVV10, on NH-covered TaN the precursor is taken up by reacting (N–H* + MoF₆ → N–MoF₅* + HF), at about 10^1 s⁻¹, or at about 10^4 s⁻¹ if the whole molecule, which fills most sites but leaves within a second, is used up at once. On NH-covered TaN that uptake is an empty site's, but most sites hold the whole molecule, and so react at about 10^0 s⁻¹. On Si₃N₄ the precursor is taken up by reacting (N–H* + MoF₆ → N–MoF₅* + HF), at about 10^3 s⁻¹. Its calculated uptake is left undecided between the two by r²SCAN+rVV10, but at least tenfold faster on Si₃N₄ by rev-vdW-DF2 and optB88-vdW. It's over 1 s⁻¹ on both by r²SCAN+rVV10."}, "run_times": {"about": "Measured hours of all the calculations that this pair draws on, most of which other records share. A card is a GPU.", "programs": ["dft", "dft", "PET-MAD-S 1.6.0", "simple-dftd3 1.7"], "r²SCAN+rVV10": {"core_hours": 1407.36}, "rev-vdW-DF2": {"core_hours": 61.91}, "optB88-vdW": {"core_hours": 53.92}, "HSE06-D3(BJ)": {"core_hours": 2.89, "card_hours": 0.09}, "searches, and other runs": {"core_hours": 185.87, "card_hours": 0.1}}}